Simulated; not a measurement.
{"formula": "SnO", "space_group": "P4/nmm", "property": "point defect", "of": {"defect": "C on O's site"}, "method": {"name": "r²SCAN+rVV10 supercell at one k-point, searched from several starting structures in PBEsol, corrected for its size, and set against HSE06's band edges, with the energies of the states that are stable or nearly so from a larger supercell of 100 atoms", "program": "VASP 6.6.1, with our DFT code for the band edges and the permittivity, and pydefect 0.10.1 for the correction", "known_error": "Twenty-four acceptors' levels were 0.26 eV from measured ones on average, and mostly too deep; formation energies were 0.5 eV off for Schottky and Frenkel pairs, nearly all in halides, and a like calculation of neutral oxygen vacancies was 0.8 eV off; those tests had no larger supercell and no host whose gap r²SCAN closes."}, "notes": ["Charges from 0 to −2 were calculated, in a supercell of 48 atoms whose images lie 9.7 Å apart. There, at one mean-value k-point, away from Γ, VASP relaxed six defect structures with PBEsol, and then, with r²SCAN+rVV10, the best at each charge that the defect held. A relaxation stops, often at its first step in the second functional, once it is predicted to gain under 4 meV more in the first or 8 meV in the second, and that gain is counted. One that runs out of steps may have up to 50 meV left. The size correction (after Kumagai and Oba) uses a static permittivity of 12 to 22 by axis, from our DFT code's perturbation theory with r²SCAN. That functional gives this crystal next to no gap, so the permittivity is a rough one, from a coarse k-mesh that avoids the points of high symmetry.", "O₂ is taken as no richer than at 1000 K and 1 bar, and all else is at 0 K.", "Only the nearest neighbours are listed, so longer bonds may be left out.", "The values leave out spin–orbit coupling."], "caution": "Some of these results are doubtful; see the notes after them.", "structure": {"origin_choice": 2, "cell": {"a": 3.794, "c": 4.767}, "sites": [["Sn", "2c", 0.25, 0.25, 0.2403], ["O", "2a", 0.75, 0.25, 0]], "relaxed_in": "r²SCAN+rVV10", "starting_structure": "a measured one from the Crystallography Open Database"}, "values": {"host_band_gap_eV": 0.27, "stable_charges": [0, -1, -2], "further_charges_may_be_stable": true, "transition_levels": [{"charges": "0/-1", "above_valence_band_eV": null, "below_conduction_band_eV": null}, {"charges": "-1/-2", "above_valence_band_eV": 0.2, "below_conduction_band_eV": 0.08}], "formation_energy_with_fermi_level_at_valence_band_top_eV": {"0": null, "-1": 3.51, "-2": 3.7}, "formation_energy_with_fermi_level_in_mid_gap_eV": 3.37, "growth_for_these_energies": {"favours_the_defect": "most", "chemical_potentials_from_elements_at_0_K_eV": {"C": 0.0, "O": -2.93}, "in_equilibrium_with": ["the phases into which the crystal would decompose, in its place", "elemental C", "elemental Sn"]}, "unpaired_electrons": {"-1": 1, "-2": 0}}, "ground_state": {"method": "r²SCAN+rVV10", "program": "our DFT code", "energy_above_hull_meV_per_atom": 39, "magnetic_order": "none"}, "notes_on_the_results": {"notes": ["Aligned by the mean electrostatic potential, HSE06's valence-band top lies 0.16 eV below r²SCAN+rVV10's, and its conduction-band bottom 0.09 eV above r²SCAN+rVV10's, whose gap is 0.02 eV with the supercell's settings. Since its bands meet or nearly do, r²SCAN+rVV10's edges needn't be the same states as HSE06's, so whatever rests on them is rough. Unless it is said below, a deep level stays put while those edges move, so its depth changes by that edge's shift.", "With r²SCAN+rVV10, VASP also relaxed the states that are stable or nearly so in a larger supercell, of 100 atoms whose images lie 12.3 Å apart, and corrected them likewise. That changed their energies by +0.18 eV at 0, +0.03 eV at −1 and −0.10 eV at −2. The results include those changes, while the structures and any other state's energy are the first cell's. Counting from the valence-band top, the first cell alone gave (0/−1) at 0.13 eV.", "The level (0/−1) isn't given: a further hole may well be held like the one before it, but this method can't show how deeply. It isn't known whether the defect can turn positive. At a charge of −1 the hole has a wide orbital made of the band's own states, so that hole's energy is counted from the valence-band top, and moves with it from r²SCAN to HSE06.", "At a charge of −2, it has 4 Sn at 2.16 Å and 4 O at 2.83 to 2.88 Å, where O had 4 Sn at 2.22 Å and 4 O at 2.68 Å. At a charge of −1, with one unpaired electron, it has 4 Sn at 2.16 Å and 4 O at 2.83 to 2.87 Å, where O had 4 Sn at 2.22 Å and 4 O at 2.68 Å.", "These energies put the crystal 39 meV per atom above its competing phases of other formulas, so it is taken as level with them, which narrows the chemical potentials' range or fixes them.", "That near the conduction-band bottom, and at so high a charge, (−1/−2) may not lie in the gap at all, given the error of the correction for the cell's size.", "These further numbers aren't settled. By r²SCAN+rVV10's own states, at 0, −1 and −2, (0/−1) lies 0.02 eV inside the valence band. A carrier in a wide orbital is counted from its band edge there, and moves with it from r²SCAN to HSE06. The energy of so spread a hole depends on the cell. At its one k-point, the perfect crystal's highest filled level lies 0.22 eV below the valence-band top.", "These numbers aren't settled, and are only for information. With the Fermi level at the valence-band top, the formation energy came out at 3.40 eV or less at a charge of 0. A bound isn't a run's energy, but that of the next charge with a weakly bound carrier added.", "The remaining notes are on the crystal's structure and ground state.", "Only estimates put some other structures of this formula higher, so one may still be lower. They rest partly on a stored DFT result in our DFT code's r²SCAN+rVV10, and partly on structures that a learned potential relaxed, and DFT didn't.", "The ground state's bands, in r²SCAN+rVV10, touch or overlap only slightly, and that functional can close a real gap."]}, "run_times": {"this_property": ["Our DFT code, r²SCAN single point, 2 runs (4 atoms): 3 s (150 k-points) and 3 s (588 k-points) on 4 vCPUs (AMD EPYC).", "Our DFT code, r²SCAN single point with band energies, 3 runs (4 atoms): from 3 s (320 k-points, bands at 12 k-points) to 4 s (320 k-points, bands at 175 k-points) on 4 vCPUs (AMD EPYC), summing to 10 s.", "Our DFT code, r²SCAN single point with band energies (4 atoms, 320 k-points, bands at 899 k-points): 4 s on 16 vCPUs (AMD EPYC).", "Our DFT code, HSE06 single point with band energies (4 atoms, 216 k-points, bands at 1 k-point): 10 s on 16 vCPUs (AMD EPYC).", "Our DFT code, r²SCAN DFPT permittivity and Born charges with their ground state (4 atoms, 108 k-points): 29 s on 4 vCPUs (AMD EPYC).", "Our DFT code, r²SCAN DFPT Γ-point phonons with their ground state (4 atoms, 108 k-points): 23 s on 4 vCPUs (AMD EPYC).", "pydefect, finite-size charge corrections, 7 runs: 2 s each on 4 vCPUs (AMD EPYC), summing to 14 s.", "Its runs, timed or not, include those on the perfect crystal, and any on an element, but not those behind its hull of competing phases."]}}